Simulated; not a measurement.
{"formula": "DyOF", "space_group": "R-3m", "property": "lattice thermal conductivity", "of": {"temperature_K": 600}, "method": {"name": "the phonons' Boltzmann equation with three-phonon, four-phonon and isotope scattering, and wave-like tunnelling between branches, on forces from r²SCAN", "program": "Our DFT code, phono3py 4.13 and FourPhonon 1.3, with our own scripts for the force constants", "known_error": "In our test of r²SCAN near 300 K on 7 crystals with such strongly damped phonons, it was typically a factor of 1.4 from the measured value, and mostly too low."}, "notes": ["The crystal is taken as perfectly ordered, and any mixing of its elements on one kind of site, as in a solid solution, would usually lower the conductivity, and greatly if their masses differ widely.", "The conductivity is a mean over directions, for the perfect lattice as it is at 0 K, whether or not that survives to this temperature.", "The force constants were fitted to the forces in 124 randomly displaced supercells, with Born charges found by perturbation theory in our DFT code with r²SCAN.", "The strongest bonds set the cubic forces' share, which says little of a loosely held atom.", "The carriers' medians are weighted by the heat that each mode carries, and that of the free path needn't be the product of the other two. These medians follow whichever modes still carry the heat, so more scattering can raise them.", "Branches are counted from the lowest at each wavevector.", "The phonons' mesh has 2,025 wavevectors, and a listed mode's share of the heat is that of all its equivalent wavevectors together. The modes nearest Γ also stand for the longer waves that the mesh misses, so their shares, and those of the lowest frequencies, depend on the mesh.", "Tunnelling between branches is in the conductivity, and is left out of the shares of the heat and of the medians.", "The grains' walls are taken to scatter every phonon. The values by axis within one grain have the bulk crystal's tunnelling.", "The 4f levels of Dy, which scatter phonons and hold heat in a real crystal, are left out.", "Wavevectors q are in the reciprocal axes of the conventional cell.", "Our tests of these vibrations against measurement had no crystal with a partly filled 4f shell in the core.", "The remaining notes are on the crystal's structure and ground state.", "Dy is calculated as trivalent, with its 4f electrons held in the core, so their moment and levels are left out. Its PAW file is pslibrary's, regenerated with an added f projector that was set by agreement with VASP.", "The gap in r²SCAN is usually too narrow, but the 4f levels that are left out, above all Pr's and Tb's, can really lie inside a wide gap, and make the real one narrower still."], "caution": "Some of these results are doubtful; see the notes after them.", "values": {"conductivity_W_per_m_K": 3.5, "conductivity_by_axis_W_per_m_K": {"a": 3.9, "b": 3.9, "c": 2.7}, "isotopically_pure_conductivity_W_per_m_K": 3.5, "conductivity_in_100_nm_grains_W_per_m_K": 2.8, "conductivity_by_axis_within_one_100_nm_grain_W_per_m_K": {"a": 3.2, "b": 3.2, "c": 2.2}, "frequency_below_which_heat_is_carried_in_100_nm_grains_cm-1": {"50%": 85, "90%": 260}, "percent_of_heat_by_the_lowest_three_branches_in_100_nm_grains": 64, "lattice_thermal_diffusivity_mm2_per_s": 1.1, "isochoric_heat_capacity_MJ_per_m3_K": 3.03, "heat_carriers": {"median_free_path_nm": 9.8, "median_speed_km_per_s": 2.8, "median_lifetime_ps": 3.6, "percent_of_heat_capacity_that_carries_half_the_heat": 1.2}, "frequency_below_which_heat_is_carried_cm-1": {"50%": 71, "90%": 208}, "percent_of_heat_by_frequency_cm-1": {"0 to 50": 36, "50 to 100": 28, "100 to 150": 17, "150 to 200": 8, "200 to 250": 2, "250 to 300": 1, "300 to 350": 3, "over 350": 4}, "percent_of_heat_by_branch": {"1": 22, "2": 25, "3": 23, "4": 7, "5": 8, "6": 3, "7 to 18": 11}, "modes_that_carry_the_most_heat": [{"branch": 3, "at": "q = (1/15, 0, 0)", "equivalent_wavevectors": 6, "frequency_cm-1": 37, "speed_km_per_s": 5.5, "lifetime_ps": 23, "percent_of_heat": 6.7}, {"branch": 1, "at": "q = (1/15, 0, 0)", "equivalent_wavevectors": 6, "frequency_cm-1": 20, "speed_km_per_s": 3.0, "lifetime_ps": 46, "percent_of_heat": 4.2}, {"branch": 2, "at": "q = (1/15, 0, 0)", "equivalent_wavevectors": 6, "frequency_cm-1": 21, "speed_km_per_s": 3.3, "lifetime_ps": 26, "percent_of_heat": 2.7}, {"branch": 3, "at": "q = (1/15, 0, 1/3)", "equivalent_wavevectors": 6, "frequency_cm-1": 52, "speed_km_per_s": 5.5, "lifetime_ps": 10, "percent_of_heat": 2.6}, {"branch": 2, "at": "q = (0, 1/15, 1/3)", "equivalent_wavevectors": 6, "frequency_cm-1": 31, "speed_km_per_s": 3.2, "lifetime_ps": 23, "percent_of_heat": 1.9}, {"branch": 1, "at": "q = (0, 1/15, 1/3)", "equivalent_wavevectors": 6, "frequency_cm-1": 26, "speed_km_per_s": 3.1, "lifetime_ps": 23, "percent_of_heat": 1.8}, {"branch": 3, "at": "q = (0, 1/15, 1/3)", "equivalent_wavevectors": 6, "frequency_cm-1": 46, "speed_km_per_s": 5.0, "lifetime_ps": 8.1, "percent_of_heat": 1.6}, {"branch": 2, "at": "q = (1/15, 1/15, 1/3)", "equivalent_wavevectors": 12, "frequency_cm-1": 40, "speed_km_per_s": 3.3, "lifetime_ps": 11, "percent_of_heat": 1.6}], "heat_capacity_weighted_anharmonic_linewidth_percent_of_frequency": 6.0, "cubic_forces_at_classical_thermal_displacements_percent_of_harmonic": 21, "four_phonon_percent_of_heat_carrying_phonons_scattering": 10, "tunnelling_percent_of_conductivity": 13}, "structure": {"cell": {"a": 3.789, "c": 18.845}, "sites": [["Dy", "6c", 0, 0, 0.2417], ["O", "6c", 0, 0, 0.1213], ["F", "6c", 0, 0, 0.3696]], "relaxed_in": "r²SCAN", "starting_structure": "a calculated one from the Materials Project"}, "ground_state": {"method": "r²SCAN", "program": "our DFT code", "energy_above_hull_meV_per_atom": 0, "magnetic_order_without_4f_moments": "none"}, "notes_on_the_results": {"notes": ["The conductivity would be 10% higher without four-phonon scattering, and unchanged in the relaxation-time approximation.", "Our own correction for the longest sound waves, which phono3py's mesh samples poorly, gives 10% of the conductivity.", "Tunnelling isn't calculated again for the mean values without four-phonon scattering, with one isotope of each element and in grains, but is held at 0.46 W/(m K).", "By the fitted force constants, the lowest optical mode at Γ is 104 cm⁻¹, moving the atoms mostly perpendicular to c, with 97% of its kinetic energy on Dy; and the lowest mode of the waves that double the cell, at q = (0, 0, 3/2), is 60 cm⁻¹, moving the atoms mostly perpendicular to c, with 92% of its kinetic energy on Dy.", "At 600 K its phonons are strongly damped. Heat then also shifts their frequencies, which is left out, and can change the value by a third or more.", "A separate calculation of its harmonic spectrum, by frozen waves, found no imaginary mode at its own wavevectors."]}, "run_times": {"this_property": ["Drawing of randomly displaced supercells: 1 s on 4 vCPUs (Intel Xeon).", "Our DFT code, r²SCAN single point, 128 runs: from 5 s (24 atoms, 8 k-points) to 20 s (30 atoms, 16 k-points) on 4 vCPUs (AMD EPYC), summing to 24 min.", "Our DFT code, r²SCAN DFPT permittivity and Born charges with their ground state (6 atoms, 108 k-points): 25 s on 4 vCPUs (AMD EPYC).", "phono3py and FourPhonon, phonon Boltzmann transport with three-phonon scattering and randomly sampled four-phonon processes, after a fit of force constants to given forces (6 atoms, 2,025 three-phonon q-points): 3.2 min on 16 vCPUs (AMD EPYC).", "Together these used 2.5 vCPU-hours."]}}